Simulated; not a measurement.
{"title": "Diffusion of Ag through Ta, as an interstitial", "series": ["Ag in elemental metals, between the sites", "Guests in Ta, between the sites"], "method": "Plane-wave PAW DFT in our DFT code, in a neutral periodic cell of the ideal crystal, of fixed size, at 0 K, with no zero-point energy or spin–orbit coupling. The learned potential PET-OMat-S 1.0 proposed starting structures, and gives none of the values. r²SCAN relaxed them with quicker settings: a 2×2×2 k-mesh, a smearing of 0.2 eV, coarser grids, larger cores for a host's late metals, and plane waves that fade out around 390 eV. r²SCAN's energies are single points at those structures, on a 5×5×5 mesh (interpolated from a coarser one) with that cutoff at 450 eV and a search for lower electronic and magnetic states, and are extrapolated from a smearing of 0.1 eV to none. PBEsol, RPBE and optB86b-vdW gave single points on the coarse mesh, with spin only where r²SCAN has moments and with those structures stretched to each one's own lattice, and take r²SCAN's correction for the mesh. Tantalum has 13 valence electrons.", "search": "The potential found 8 forms and tried 31 paths between them. r²SCAN then made 15 relaxations, screened the saddles that could matter by single points, and made 5 climbing-image elastic bands, from bent starts. No saddle's vibrations were calculated. The search lets the guest push out a host atom that stays near, but adds no other defect to the ideal crystal. This is diffusion through the perfect lattice, while in a real film grain boundaries are often much faster.", "definitions": "The migration barrier is the highest saddle of the lowest path found on which the guest can travel without end, over the defect's lowest form. The highest saddle over the guest's own element is the solution energy plus the barrier. The guest comes from face-centred cubic Ag. A relaxation volume is by how much the defect would swell a free crystal, and directions are on the conventional cell's three axes.", "known_errors": "Against measurements, the main method's activation energies, by the lower of both routes, were 24% off on average (0.28 eV, and at worst 56% too low, for Ni in Zr) for 5 fast diffusers in Ti and Zr. Differences between guests in one host were off by 0.26 eV, which is 26% of their mean size, and 6 of the 6 over 0.3 eV had the right sign. That misses our mark for the values. The barrier wasn't checked apart from the other terms. In tests, a final mesh 1.6 times as dense moved 9 barriers by 0.01 eV on average (0.4% of their size, and 0.03 eV at most), and 21 vacancies' formation energies by 0.03 eV on average (1.4% of their size, and 0.13 eV at most). Cells of twice the size moved 14 barriers by 0.09 eV on average (3.0% of their size, and 0.39 eV at most), and 12 vacancies' formation energies by 0.07 eV on average (2.3% of their size, and 0.29 eV at most). VASP in our DFT code's place moved 7 barriers by 0.01 eV on average (0.3% of their size, and 0.02 eV at most), and 4 vacancies' formation energies by 0.01 eV on average (0.3% of their size, and 0.02 eV at most). The search can miss a lower path or form. Of 53 routes that a test searched again, twice as hard and with other potentials, 4 ended with a saddle or a resting form over 0.1 eV lower, and 2 with one that much higher, by up to 23% of the barrier. ", "host": {"name": "Ta", "structure": "body-centred cubic", "space_group": "Im-3m (229)", "r²SCAN lattice constants, Å": [3.305, 3.305, 3.305], "r²SCAN bulk modulus, GPa": 201, "supercell": "108 sites, at least 14.02 Å from their images"}, "values": {"migration barrier, eV": {"r²SCAN": 0.11, "PBEsol": 0.12, "RPBE": 0.1, "optB86b-vdW": 0.11}, "solution energy, eV": {"r²SCAN": 5.24, "PBEsol": 5.48, "RPBE": 5.22, "optB86b-vdW": 5.43}, "highest saddle over the guest's own element, eV": {"r²SCAN": 5.35, "PBEsol": 5.6, "RPBE": 5.32, "optB86b-vdW": 5.54}, "highest saddle over the guest on a host's site, eV": {"r²SCAN": 4.6, "PBEsol": 4.89, "RPBE": 4.56, "optB86b-vdW": 4.79}, "directions": "That barrier is for travel in all three dimensions.", "agreement": "r²SCAN, PBEsol, RPBE and optB86b-vdW put the migration barrier from 0.10 to 0.12 eV, a spread of 18% of r²SCAN's value."}, "rates": {"about": "Each is log₁₀ of a rate in s⁻¹, as ν exp(−E/kT) with that functional's energy. ν is 1.8 THz, the frequency in a sine-shaped well of the limiting hop's r²SCAN height, length and mass. That leaves out the entropy and the number of equivalent hops, which can add two or more decades, and an error of 0.1 eV is 0.75 decades at 400 °C. Where the barrier is under a few kT, this law doesn't hold.", "one interstitial's passages over the highest saddle": {"100 °C": {"r²SCAN": 10.8, "PBEsol": 10.7, "RPBE": 10.9, "optB86b-vdW": 10.8}, "400 °C": {"r²SCAN": 11.4, "PBEsol": 11.4, "RPBE": 11.5, "optB86b-vdW": 11.5}, "800 °C": {"r²SCAN": 11.7, "PBEsol": 11.7, "RPBE": 11.8, "optB86b-vdW": 11.8}}}, "the lowest form, in r²SCAN": {"form": "The guest lies off the sites, 1.27 Å from the nearest. Empty or shared site: Ta (1.3 Å from the guest). An atom of Ta lies off the sites, 2.38 Å from the guest.", "guest's nearest atoms' distances, Å": {"Ta": [2.38, 2.5, 2.5, 2.72, 2.72]}, "guest's Bader charge, e": -1.23, "guest's Bader volume, Å³": 18.7, "guest's moment, μB": 0.0, "relaxation volume, Å³": 25.9, "atoms around the guest (x y z from it, Å)": "Ta 1.66 0.00 -1.70; Ta -0.99 -2.07 0.99; Ta -0.99 2.07 0.98; Ta 0.88 0.00 2.57; Ta -2.56 0.00 -0.91; Ta 2.54 -1.62 0.73; Ta 2.54 1.63 0.73; Ta -0.74 -1.62 -2.56; Ta -0.74 1.63 -2.56; Ta -2.43 0.00 2.42"}, "the highest saddle, in r²SCAN": {"on a hop in which": "the guest moves 1.07 Å", "guest's nearest atoms' distances, Å": {"Ta": [2.41, 2.41, 2.64, 2.65, 2.82, 2.85, 3.06, 3.09]}, "guest's Bader charge, e": -1.24, "guest's Bader volume, Å³": 18.7, "guest's moment, μB": 0.0, "relaxation volume, Å³": 26.2, "atoms around the guest (x y z from it, Å)": "Ta -1.36 -0.93 -1.76; Ta 1.30 1.79 0.97; Ta 0.86 -2.42 0.61; Ta -0.88 -0.56 2.44; Ta 2.54 -0.54 -1.09; Ta -2.55 1.12 0.57; Ta 0.79 1.10 -2.75; Ta -0.82 2.79 -1.06; Ta -2.47 -2.17 0.57; Ta 2.45 -0.53 2.21"}, "path": {"about": "Energies here are r²SCAN's with the quicker settings, over form A, which is the lowest with the final ones. These hops can be repeated without end, and each round advances the guest by 0.95 Å along [1 1 1] on average.", "forms": {"A": {"energy, eV": 0.0, "form": "The guest lies off the sites, 1.27 Å from the nearest. Empty or shared site: Ta (1.3 Å from the guest). An atom of Ta lies off the sites, 2.38 Å from the guest."}}, "hops": [{"from": "A", "to": "A", "in which": "the guest moves 1.07 Å", "top, eV": 0.09}]}, "run_times": ["r²SCAN relaxation of the perfect supercell, in our DFT code (108 atoms): 93 s on 16 vCPUs (AMD EPYC).", "r²SCAN single points at the full cutoff, on the fine mesh with a search for lower electronic states, and on the coarse mesh, in our DFT code, 3 runs (108 to 109 atoms): 744 to 2,713 s each on 16 vCPUs (AMD EPYC, Intel Xeon).", "single points in PBEsol, RPBE, optB86b-vdW, in our DFT code, 2 runs (108 to 109 atoms): 172 to 1,022 s each on 8 vCPUs (AMD EPYC, Intel Xeon).", "relaxations of a reference crystal or molecule in each functional, in our DFT code, 4 runs (1 to 4 atoms): 5 to 11 s each on 8 vCPUs (AMD EPYC).", "a search for forms and paths with the learned potential PET-OMat-S 1.0, which only proposes structures (109 atoms): 385 s on 8 vCPUs (AMD EPYC).", "a stretch of the search for the lowest path, which is many r²SCAN relaxations and elastic bands, in our DFT code, 2 runs (109 atoms): 1,883 to 2,709 s each on 16 vCPUs (AMD EPYC)."]}